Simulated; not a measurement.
{"formula": "HfAuGa", "space_group": "P-6m2", "property": "surface energy and work function", "of": {"face": "(1 0 -1 1)", "terminations": ["half a plane of Au, with Ga at 1.35 Å beneath it as cut", "half a plane of Au, with Hf at 0.15 Å beneath it as cut"]}, "method": {"name": "r²SCAN on a slab", "program": "dft", "known_error": "In our r²SCAN tests, work functions were 0.2 eV too low on average and up to 0.7 (37 faces of 16 crystals), and five elements' mean surface energies within 21% of measurement; compounds' are untested."}, "notes": ["The surface stress is rough: in our test on one face of a metal, it went from 0.8 to 1.9 N/m with the mesh and the thickness.", "The cut leaves half of one plane on each side, and a face that ends in a whole plane can have very different values.", "The cut breaks 18.1 Hf–Au (2.87 to 3.16 Å), 15.0 Hf–Ga (2.86 to 3.17 Å), 7.5 Au–Ga (2.55 Å), 3.0 Hf–Hf (3.36 Å) and 1.5 Au–Au (2.84 Å) bonds per nm², for the two new faces together.", "The slab's two sides differ, so its energy and stress are their means, and any pair of numbers is in the order of the terminations.", "The slab is bare and stoichiometric. A learned potential (PET-OMat) chose its cut and starting positions, from which r²SCAN relaxed it, with its middle held. A reconstruction may have been missed, and no other thickness was tried.", "The values leave out spin–orbit coupling.", "The remaining notes are on the crystal's structure and ground state.", "A real form can lie above another if it is made at high pressure or temperature. DFT can also misrank two forms, as r²SCAN puts rutile above anatase, and hcp Co above bcc."], "caution": "The crystal's structure or ground state is in some doubt; see the notes after the results.", "values": {"mean_surface_energy_J_per_m2": 1.8, "work_function_eV": [4.09, 4.22], "mean_tensile_surface_stress_averaged_over_directions_N_per_m": 1.0, "outer_atoms_move_out_from_slab_middle_A": [{"Au": -0.36}, {"Au": -0.22}]}, "structure": {"cell": {"a": 4.323, "c": 6.715}, "sites": [["Hf", "1a", 0, 0, 0], ["Hf", "1b", 0, 0, 0.5], ["Au", "2h", "1/3", "2/3", 0.2114], ["Ga", "2i", "2/3", "1/3", 0.2919]], "relaxed_in": "r²SCAN", "starting_structure": "a calculated one from the Materials Project", "slab": {"atoms": 60, "thickness_A": 16.4, "surface_cell": {"a": 7.99, "b": 8.65, "gamma": 105.7}}}, "ground_state": {"method": "r²SCAN", "program": "dft", "energy_above_hull_meV_per_atom": 12, "magnetic_order": "none"}, "notes_on_the_results": {"notes": ["Another cut of this face gives 1.8 J/m², as the mean of its two sides.", "The remaining notes are on the crystal's structure and ground state.", "The crystal lies 12 meV per atom above another structure of this formula, one from our own calculations in space group P6_3mc."]}, "run_times": {"this_property": ["The learned potential PET-OMat, first guess at the structure, which DFT may not use (6 atoms): 8 s on 4 vCPUs (Intel Xeon).", "The learned potential PET-OMat, screening and relaxations of candidate slabs, 3 runs (at most 112 atoms): from 42 s (1 face) to 4.4 min (12 faces) on 16 vCPUs, summing to 5.8 min.", "r²SCAN relaxation in a fixed cell (12 atoms, 81 k-points, cell with vacuum, 5 steps): 54 s on 4 vCPUs (Intel Xeon Platinum 8259CL).", "r²SCAN relaxation in a fixed cell, 4 runs (cell with vacuum): from 1.9 min (24 atoms, 54 k-points, 5 steps) to 8.8 min (60 atoms, 25 k-points, 7 steps) on 16 vCPUs (Intel Xeon), summing to 17 min.", "r²SCAN single point, 4 runs: from 41 s (6 atoms, 1,690 k-points) to 4.5 min (6 atoms, 1,820 k-points) on 4 vCPUs (Intel Xeon), summing to 8.8 min.", "r²SCAN single point, 6 runs: from 89 s (12 atoms, 980 k-points) to 5.0 min (60 atoms, 49 k-points, cell with vacuum) on 16 vCPUs (Intel Xeon), summing to 16 min.", "Together these used 11 vCPU-hours.", "These runs were for 5 cuts of its faces together."]}}